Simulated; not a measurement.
{"formula": "Ba2ScPt7As3", "space_group": "I-4m2", "property": "Bader charges", "method": {"name": "r²SCAN, with Bader's analysis of the density", "program": "our DFT code", "known_error": "In our tests on over 100 crystals, our DFT code's and VASP's mean charges of an element differed by 0.01 e in the median, and by about 0.3 e at most, in perchlorates, where our DFT code's match a calculation with all the electrons."}, "notes": ["Sites are numbered by element in the order of the structure's list, and are given only where an element's atoms differ by 0.05 e or more.", "A Bader charge is not an oxidation state: in a salt it's usually smaller, and in an alloy it also counts how the atoms share the space.", "Our own script averages the atoms' charges, and gives any maximum of the density on a bond between two like atoms of a non-metal or metalloid to those atoms.", "Electrons between the atoms, as in an electride, count as an atom's unless the density has a maximum there.", "The values leave out spin–orbit coupling."], "values": {"mean_charges_e": {"Ba": 1.31, "Sc": 1.76, "Pt": -0.59, "As": -0.08}, "charges_of_unlike_sites_e": {"Pt1": -0.51, "Pt2": -0.72, "Pt3": -0.55, "Pt4": -0.54, "As1": -0.15, "As2": -0.04}, "mean_basin_volumes_Å3": {"Ba": 22.6, "Sc": 9.6, "Pt": 21.5, "As": 17.6}}, "structure": {"cell": {"a": 4.265, "c": 28.361}, "sites": [["Ba", "4e", 0, 0, 0.1636], ["Sc", "2a", 0, 0, 0], ["Pt", "2b", 0, 0, 0.5], ["Pt", "4e", 0, 0, 0.2955], ["Pt", "4f", 0, 0.5, 0.0647], ["Pt", "4f", 0, 0.5, 0.5658], ["As", "2c", 0, 0.5, 0.25], ["As", "4e", 0, 0, 0.3857]], "relaxed_in": "r²SCAN", "starting_structure": "a calculated one, made by putting other elements into a structure from the Materials Project or the Crystallography Open Database and relaxing it with the learned potential PET-OMat"}, "ground_state": {"method": "r²SCAN", "program": "our DFT code", "energy_above_hull_meV_per_atom": 31, "magnetic_order": "none"}, "run_times": {"this_property": ["Our DFT code, r²SCAN single point with Bader charges (13 atoms, 400 k-points): 92 s on 4 vCPUs (AMD EPYC)."]}}